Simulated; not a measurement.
{"formula": "NaAuI2", "space_group": "R-3m", "property": "relaxed structure and formation energy", "method": {"name": "r²SCAN+rVV10", "program": "our DFT code"}, "notes": ["A learned potential took the relaxation's first steps, and DFT finished it. No distortion of lower symmetry was looked for, except any that an order of spins or orbitals brings, so the crystal may be unstable against one.", "The values with spin–orbit coupling rest on a further run, with no atom moved. All the others leave it out. In our tests on six compounds, our DFT code and VASP differed by 0.01 eV per atom on average in the coupling's effect on the formation energy.", "The hull is built from a list of measured and predicted phases of these elements, in the same method. Most of those were relaxed by a learned potential and then loosely by DFT, which in a few left the potential's cell as it was.", "In our tests the cohesive energies of 22 transition metals missed by 0.4 eV per atom on average, and a compound carries its elements' errors in proportion.", "The formation energy is relative to bcc Na, fcc Au and solid I₂.", "Our list of phases has no other structure of this formula, so none was compared.", "In our tests on compounds of Rh, Ir, Pd, Pt or Au with oxygen or a halogen, the gap in r²SCAN+rVV10 was typically 30 to 50% narrower than HSE06's, which may itself be too wide.", "With spin–orbit coupling a gap in r²SCAN+rVV10 is usually too narrow, so it needn't be nearer the real one than the gap without."], "values": {"formation_energy_eV_per_atom": -0.629, "energy_above_hull_meV_per_atom": 126, "cohesive_energy_eV_per_atom": 2.59, "band_gap_eV": 2.78, "gap_is_direct": false, "least_direct_gap_eV": 3.06, "density_g_per_cm3": 5.02, "volume_Å3_per_atom": 39.19, "magnetic_order": "none", "formation_energy_with_spin_orbit_eV_per_atom": -0.597, "band_gap_with_spin_orbit_eV": 2.41, "least_direct_gap_with_spin_orbit_eV": 2.7, "dimensions_of_bonding": 3, "is_polar": false, "nearest_neighbours_Å": {"Au–I": 2.55, "Na–I": 3.15}, "neighbours": {"Na": "6 I at 3.15 Å [NaI₆ octahedron, angles 85 to 95°]", "Au": "2 I at 2.55 Å (180° apart)", "I": "1 Au at 2.55 Å and 3 Na at 3.15 Å"}, "lowest_mixture_of_other_formulas": [{"formula": "NaAuI4", "space_group": "P2_1/c", "share_of_atoms": 0.5, "formation_energy_eV_per_atom": -0.529, "structure_is_by_analogy": true}, {"formula": "NaI", "space_group": "Fm-3m", "share_of_atoms": 0.333, "formation_energy_eV_per_atom": -1.472, "structure_is_from": "the Materials Project"}, {"formula": "Au", "share_of_atoms": 0.167}], "energy_above_that_mixture_meV_per_atom": 126}, "structure": {"cell": {"a": 4.64, "c": 25.217}, "sites": [["Na", "3a", 0, 0, 0], ["Au", "3b", 0, 0, 0.5], ["I", "6c", 0, 0, 0.3988]], "relaxed_in": "r²SCAN+rVV10", "before_relaxation": {"source": "a calculated one from the Alexandria database", "space_group": "R-3m", "cell": {"a": 4.976, "c": 24.812}, "sites": [["Na", "3a", 0, 0, 0], ["Au", "3b", 0, 0, 0.5], ["I", "6c", 0, 0, 0.3961]]}}, "notes_on_the_results": {"notes": ["Through its 6 I, Na shares edges with 6 Na. That count leaves out Au.", "No moments survive from a start with parallel spins.", "The band gap is indirect, from the zone-boundary point k = (0, 0, 1.5) to Γ. The least direct gap lies at Γ. Here k is in the reciprocal axes of the conventional cell."], "on_the_method": {"known_error": "On compounds with a large volume per atom in our tests, it missed measured formation enthalpies by 0.06 eV per atom and volumes by 1.7% on average. Its competing phases and elements may have used any of our builds. Put on one zero, their energies agreed within 0.13 meV per atom in nine of ten, but about one magnetic run in fifty ended in another state."}}, "run_times": {"relaxation_and_ground_state": ["The learned potential PET-MAD, first guess at the structure, which DFT may not use (4 atoms): 15 s on 4 vCPUs (AMD EPYC).", "Our DFT code, r²SCAN+rVV10 single point, 2 runs (4 atoms): 8 s (64 k-points, spin-polarised) and 8 s (49 k-points) on 4 vCPUs (Intel Xeon).", "Our DFT code, r²SCAN+rVV10 relaxation, 2 runs (4 atoms): 7 s (64 k-points, 6 steps) and 8 s (256 k-points, 2 steps) on 4 vCPUs (Intel Xeon).", "Our DFT code, r²SCAN+rVV10 single point with band energies, 2 runs (4 atoms, 64 k-points): 6 s (bands at 6 k-points) and 9 s (bands at 48 k-points) on 4 vCPUs (Intel Xeon).", "Our DFT code, r²SCAN+rVV10+SOC single point with band energies (4 atoms, 49 k-points, bands at 9 k-points): 14 s on 4 vCPUs (Intel Xeon).", "Our DFT code, r²SCAN+rVV10+SOC single point with band energies (4 atoms, 49 k-points, with a search for the band edges over many further k-points): 7 s on 16 vCPUs (Intel Xeon).", "Together these used 6.9 vCPU-minutes."]}}